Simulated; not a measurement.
{"formula": "CaIrSn", "space_group": "P4/nmm", "property": "plasma frequency and Fermi velocity", "method": {"name": "r²SCAN", "program": "The DFT code and BoltzTraP2 26.3.1", "known_error": "In our tests on 28 metals, its plasma frequencies missed the measured ones by 13% in the median and were mostly too high, most of all in the magnets Fe and FeSn, at 1.7 and 2.6 times the measured."}, "notes": ["BoltzTraP2 interpolated the bands from 147 irreducible k-points. The sums over the Fermi surface are at 300 K, without spin–orbit coupling. The plasma frequency is Drude's, unscreened. All electrons are taken to have one mean free path λ, which isn't calculated. Correlations that make electrons heavier are left out."], "values": {"plasma_frequency_eV": 3.36, "rms_fermi_velocity_1e5_m_per_s": 4.64, "resistivity_times_mean_free_path_1e-16_ohm_m2": 20.7, "lowest_plasma_frequency_eV": 2.86, "highest_plasma_frequency_eV": 3.58, "resistivity_times_mean_free_path_along_best_axis_1e-16_ohm_m2": 18.1, "resistivity_times_mean_free_path_along_worst_axis_1e-16_ohm_m2": 28.5}, "structure": {"origin_choice": 2, "cell": {"a": 4.421, "c": 7.093}, "sites": [["Ca", "2c", 0.25, 0.25, 0.306], ["Ir", "2a", 0.75, 0.25, 0], ["Sn", "2c", 0.25, 0.25, 0.7849]], "relaxed_in": "r²SCAN", "starting_structure": "a calculated one from the Alexandria database"}, "ground_state": {"method": "r²SCAN", "program": "dft", "energy_above_hull_meV_per_atom": 27, "magnetic_order": "none"}, "notes_on_the_results": {"notes": ["The plasma frequency is 3.58 eV in the ab plane and 2.86 along c, with a root mean square of 3.36. On their own k-mesh, these sums have 0.46 states per eV and atom at the Fermi level.", "The resistivity times λ is 18.1 × 10⁻¹⁶ Ω m² in the ab plane and 28.5 along c, with a harmonic mean of 20.7.", "The remaining notes are on the crystal's structure and ground state.", "Another structure of this formula, one from OQMD in space group Pnma, lies 26 meV per atom below the crystal."]}, "run_times": {"this_property": ["r²SCAN single point with band energies, 2 runs (6 atoms, 384 k-points): 15 s (bands at 65 k-points) and 33 s (bands at 147 k-points) on 4 vCPUs (Intel Xeon).", "r²SCAN single point with band energies (6 atoms, 384 k-points, bands at 320 k-points): 8 s on 16 vCPUs (AMD EPYC).", "BoltzTraP2, band interpolation and Boltzmann transport, 2 runs (6 atoms, 4 bands): 3 s (65 irreducible k-points) and 4 s (147 irreducible k-points) on 4 vCPUs (AMD EPYC).", "Together these used 5.8 vCPU-minutes."]}}